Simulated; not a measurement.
{"formula": "Hf2InN", "space_group": "P6_3/mmc", "property": "surface energy and work function", "of": {"face": "(1 0 -1 0)", "termination": "In (out of Hf2In), with 2 Hf (out of Hf2In) at 0.93 Å and 2 N at 1.87 Å beneath it as cut"}, "method": {"name": "r²SCAN on a slab", "program": "dft", "known_error": "In our r²SCAN tests, work functions were 0.2 eV too low on average and up to 0.7 (37 faces of 16 crystals), and five elements' mean surface energies within 21% of measurement; compounds' are untested."}, "notes": ["The surface stress is rough: in our test on one face of a metal, it went from 0.8 to 1.9 N/m with the mesh and the thickness.", "The cut isn't flat, but goes round some atoms.", "The cut breaks 25.1 Hf–Hf (3.12 to 3.23 Å), 8.4 Hf–In (3.08 Å), 8.4 Hf–N (2.25 Å) and 8.4 In–In (3.23 Å) bonds per nm², for the two new faces together.", "The slab is bare and stoichiometric. A learned potential (PET-OMat) chose its cut and starting positions, from which r²SCAN relaxed it. A reconstruction may have been missed, and no other thickness was tried.", "The values leave out spin–orbit coupling."], "structure": {"cell": {"a": 3.232, "c": 14.799}, "sites": [["Hf", "4f", "1/3", "2/3", 0.5845], ["In", "2c", "1/3", "2/3", 0.25], ["N", "2a", 0, 0, 0]], "relaxed_in": "r²SCAN", "starting_structure": "a calculated one, made by putting other elements into a structure from the Materials Project or the Crystallography Open Database and relaxing it with the learned potential PET-OMat", "slab": {"atoms": 32, "thickness_A": 11.2, "surface_cell": {"a": 3.23, "b": 14.8, "gamma": 90.0}}}, "values": {"surface_energy_J_per_m2": 1.52, "work_function_eV": 3.71, "tensile_surface_stress_averaged_over_directions_N_per_m": 1.7, "outer_atoms_move_out_from_slab_middle_A": {"In": -0.06}}, "ground_state": {"method": "r²SCAN", "program": "dft", "energy_above_hull_meV_per_atom": 0, "magnetic_order": "none"}, "run_times": {"this_property": ["The learned potential PET-OMat, first guess at the structure, which DFT may not use (8 atoms): 7 s on 4 vCPUs (Intel Xeon).", "The learned potential PET-OMat, screening and relaxations of candidate slabs, 3 runs (at most 112 atoms): from 17 s (1 face) to 2.5 min (13 faces) on 16 vCPUs, summing to 3.9 min.", "r²SCAN relaxation in a fixed cell, 2 runs (cell with vacuum): 17 s (8 atoms, 144 k-points, 4 steps) and 2.8 min (32 atoms, 36 k-points, 5 steps) on 4 vCPUs.", "r²SCAN relaxation in a fixed cell, 2 runs (cell with vacuum, 6 steps): 2.1 min (32 atoms, 36 k-points) and 3.5 min (64 atoms, 24 k-points) on 16 vCPUs (AMD EPYC).", "r²SCAN single point, 6 runs: from 14 s (8 atoms, 1,445 k-points) to 3.4 min (16 atoms, 816 k-points) on 4 vCPUs, summing to 9.0 min.", "r²SCAN single point, 2 runs (cell with vacuum): 2.0 min (32 atoms, 68 k-points) and 2.9 min (64 atoms, 34 k-points) on 16 vCPUs (AMD EPYC).", "Together these used 4.6 vCPU-hours.", "These runs were for 4 cuts of its faces together."]}}